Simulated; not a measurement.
{"formula": "Ag5Au7", "space_group": "C2/m", "property": "electric field gradients and quadrupole couplings", "method": {"name": "r²SCAN", "program": "dft", "known_error": "In our tests on 74 crystals, 83 quadrupole couplings of various elements lay typically 10% from the measured ones, and within 25% four times in five, though small ones can be far off."}, "notes": ["Spin–orbit coupling is left out, which can move the gradients at and beside Au. In our tests it moved some heavy elements' by next to nothing, and Bi's in Bi₂Se₃ by over half."], "caution": "Some of these results are doubtful; see the notes after them.", "structure": {"cell": {"a": 5.039, "b": 8.734, "c": 9.633, "beta": 99.74}, "sites": [["Ag", "2a", 0, 0, 0], ["Ag", "4h", 0, 0.1662, 0.5], ["Ag", "4i", 0.2491, 0, 0.7506], ["Au", "2d", 0, 0.5, 0.5], ["Au", "4g", 0, 0.3328, 0], ["Au", "8j", 0.248, 0.3336, 0.7484]], "relaxed_in": "r²SCAN", "starting_structure": "a calculated one from the Alexandria database"}, "values": {"sites": null}, "ground_state": {"method": "r²SCAN", "program": "dft", "energy_above_hull_meV_per_atom": 6, "magnetic_order": "none"}, "notes_on_the_results": {"notes": ["The gradients are for atoms at rest. Vzz is the tensor's principal value of largest size, in 10²¹ V/m², and η its asymmetry. C_Q is the size of eQVzz/h, for ¹⁹⁷Au, which has spin 3/2 and Q = +547 mb (Stone, IAEA, INDC(NDS)-0833, 2021). A site's number counts its element's sites in the structure's order. None is given as a value, since a gradient at Au didn't settle.", "At Au1, Vzz = −8.14 at 30° to its shortest bond (to Au) and η = 0.54, so ¹⁹⁷Au has C_Q = 108 MHz and its NQR line at 56.4 MHz.", "The gradient at Au2 didn't settle, since its Vzz of about −1.38 changes by 0.46 on a coarser mesh of k-points.", "At Au3, Vzz = +3.69 to +3.85 and η = 0.82 to 0.84, so ¹⁹⁷Au has C_Q = 48.8 to 51.0 MHz and its NQR line at 27.0 to 28.3 MHz. A coarser mesh of k-points changes it by 11%.", "By Löwdin's projections, Au1's d orbitals hold 9.80 electrons, and dxy + dx²−y² − (dxz + dyz)/2 − dz² is +0.02, with z along the axis of Vzz; Au3's d orbitals hold 9.79 electrons, and dxy + dx²−y² − (dxz + dyz)/2 − dz² is −0.01, with z along the axis of Vzz. These counts move charge from anions to cations, so they compare only between sites with like neighbours, and to about 0.03 electron. A positive imbalance makes Vzz more positive, but uneven p orbitals, which aren't counted, often outweigh it.", "Vzz at other sites: Ag1 +2.06, Ag2 −1.77, Ag3 +1.70.", "At another element's site that isn't called unsure, a coarser mesh of k-points may change the gradient by up to a quarter, or by 0.04 × 10²¹ V/m² where it is small.", "The remaining notes are on the crystal's structure and ground state.", "The crystal's relaxation began in space group P-1 with 12 atoms in the primitive cell, and ended within 0.03 Å of the higher symmetry of space group C2/m."]}, "run_times": {"this_property": ["r²SCAN single point with electric field gradients, 2 runs (12 atoms, 800 eV cutoff): 71 s (500 k-points) and 4.1 min (1,014 k-points) on 16 vCPUs (Intel Xeon).", "r²SCAN single point (12 atoms, 500 k-points): 71 s on 16 vCPUs (Intel Xeon).", "Together these used 1.7 vCPU-hours."]}}